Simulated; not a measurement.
{"formula": "Ca2Mg3Ga", "space_group": "R-3m", "property": "orbital make-up of the electronic states", "method": {"name": "r²SCAN, with Löwdin's projections of the states", "program": "our DFT code", "known_error": "In our tests on 61 crystals, our DFT code and VASP agreed within 0.05 eV on a centre and 1 point on a share nine times in ten, but another choice of orbitals often changes a share by 10 to 60% of itself, and typically moves a centre by 0.1 eV, or by 0.3 for an early metal's d and 0.7 for a metal's p."}, "notes": ["Our DFT code projects the states on free atoms' orbitals, made orthogonal by Löwdin's method, and our own script averages over energy, so counts and shares are approximate.", "A shell's centre is the mean energy of the middle 80% of its filled states, over all its element's atoms, and its marks are the means around their 10% and 90% points. Its count includes its share of the bonds, so a formally empty shell has one too.", "Energies are from the Fermi level, and states are counted down to −17 eV. A shell may have gaps between its marks, so its centre is a mean and needn't be a level. Weight in a distant band can pull a mark far out, and the centre too.", "Densities of states are of both spins, and are converged to about 5%, except beside narrow peaks and in dips. Those at the Fermi level are averaged over about 0.1 eV, so beside a steep edge they take in its tail.", "The empty d shell of Ca is projected on for the shares, and not for the counts.", "The d shell of Ca is wide enough to take in part of the neighbours' states, so its weight at the Fermi level can be too high."], "caution": "Some of these results are doubtful; see the notes after them.", "values": {"filled_shells": {"Ga 4s": {"electrons_per_atom": 1.7, "centre_eV": -5.9, "lower_mark_eV": -7.1, "upper_mark_eV": -2.3}, "Ga 4p": {"electrons_per_atom": 3.5, "centre_eV": -1.93, "lower_mark_eV": -4.1, "upper_mark_eV": -0.4}}, "states_at_the_fermi_level_per_eV_per_atom": 0.61, "mean_states_per_eV_per_atom_in_ranges_from_the_fermi_level": {"−1.5 to 0 eV": 0.52, "−0.3 to 0 eV": 0.6, "0 to 0.3 eV": 0.54, "0 to 1.5 eV": 0.59}, "shares_at_the_fermi_level_percent": {"Ca 3d": 41, "Ga 4p": 17, "Ga 4s": 1, "the rest": 41}, "states_at_the_fermi_level_per_eV_per_atom_of_its_element": {"Ca 3d": 0.75, "Ga 4s": 0.046, "Ga 4p": 0.6}}, "structure": {"cell": {"a": 6.01, "c": 14.796}, "sites": [["Ca", "6c", 0, 0, 0.3727], ["Mg", "9d", 0.5, 0, 0.5], ["Ga", "3a", 0, 0, 0]], "relaxed_in": "r²SCAN", "starting_structure": "a calculated one from the Alexandria database"}, "ground_state": {"method": "r²SCAN", "program": "our DFT code", "energy_above_hull_meV_per_atom": 45, "magnetic_order": "none"}, "notes_on_the_results": {"notes": ["Within 1.5 eV of the Fermi level the density of states, per eV and atom and averaged over about 0.1 eV, is highest (0.75) at +1.20 eV. Within 1.5 eV of the Fermi level it is lowest (0.35) at the lower end of that range.", "The rest of the states lies in shells that aren't named, such as most elements' outer s, or in no orbital, as between the atoms. At the Fermi level it is so large that the named shells are a poor description. Most metals' empty p shells aren't projected on, so their neighbours' counts and shares take in part of that weight."]}, "run_times": {"this_property": ["Our DFT code, r²SCAN single point with density of states, 2 runs (6 atoms, 7×7×7 k-mesh, 14×14×14 k-mesh for the density of states): 11 s each on 16 vCPUs (AMD EPYC).", "Of these, the runs added for the analysis of the shells (methods run: r²SCAN) used 2.9 vCPU-minutes.", "Of these, the runs added for the analysis of the Fermi level (methods run: r²SCAN) used 2.9 vCPU-minutes.", "A calculation may also rest on runs that weren't added for it."]}}